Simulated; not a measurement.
{"formula": "RbInI2", "space_group": "R-3m", "property": "electric field gradients and quadrupole couplings", "method": {"name": "r²SCAN+rVV10", "program": "dft", "known_error": "In our tests on 74 crystals, 83 quadrupole couplings of various elements lay typically 10% from the measured ones, and within 25% four times in five, though small ones can be far off."}, "notes": ["The gradients are for atoms at rest. Vzz is the tensor's principal value of largest size. A coupling is the size of eQVzz/h, for the isotope's tabulated quadrupole moment Q (Stone, IAEA, INDC(NDS)-0833, 2021).", "Spin–orbit coupling is left out, which can move the gradients at and beside In and I. In our tests it moved some heavy elements' by next to nothing, and Bi's in Bi₂Se₃ by over half.", "The remaining notes are on the crystal's structure and ground state.", "The gap of a halide in r²SCAN+rVV10 is typically 25 to 35% too narrow, by our tests."], "values": {"sites": {"Rb": {"Vzz_1e21_V_per_m2": -0.75, "asymmetry": 0.0, "isotope": "87Rb", "quadrupole_coupling_size_MHz": 2.41, "highest_NQR_line_MHz": 1.2}, "In": {"Vzz_1e21_V_per_m2": 0.45, "asymmetry": 0.0, "isotope": "115In", "quadrupole_coupling_size_MHz": 8.37, "highest_NQR_line_MHz": 1.4}, "I": {"Vzz_1e21_V_per_m2": 0.34, "asymmetry": 0.0, "Vzz_axis": "along c", "isotope": "127I", "quadrupole_coupling_size_MHz": 5.66, "highest_NQR_line_MHz": 1.7}}}, "structure": {"cell": {"a": 5.028, "c": 24.685}, "sites": [["Rb", "3a", 0, 0, 0], ["In", "3b", 0, 0, 0.5], ["I", "6c", 0, 0, 0.2455]], "relaxed_in": "r²SCAN+rVV10", "starting_structure": "a calculated one from the Alexandria database"}, "ground_state": {"method": "r²SCAN+rVV10", "program": "dft", "energy_above_hull_meV_per_atom": 46, "magnetic_order": "none"}, "notes_on_the_results": {"notes": ["By Löwdin's projections, I's p orbital along the axis of Vzz holds 1.83 electrons, and the two across it 1.83 each on average. These counts move charge from anions to cations, so they compare only between sites with like neighbours, and to about 0.03 electron. In our tests an imbalance of under 0.2 electron followed the gradient poorly."]}, "run_times": {"this_property": ["r²SCAN+rVV10 single point with electric field gradients (4 atoms, 256 k-points): 12 s on 4 vCPUs (Intel Xeon).", "r²SCAN+rVV10 single point (4 atoms, 256 k-points): 8 s on 4 vCPUs (AMD EPYC).", "Together these used 80 vCPU-seconds."]}}